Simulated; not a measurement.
{"formula": "YScF6", "space_group": "Fm-3m", "property": "Seebeck coefficient against doping and temperature", "of": {"carriers": "electrons"}, "method": {"name": "Boltzmann equation at a constant relaxation time, on r²SCAN's bands with spin–orbit coupling", "program": "The DFT code and BoltzTraP2 26.3.1", "known_error": "In our only tests with gaps over 1 eV in r²SCAN, on three oxides and TiCoSb, whose gaps reach 2.2 eV, it fell short of all 14 measured coefficients, typically by a third."}, "notes": ["BoltzTraP2 interpolated the bands from 51 k-points that symmetry leaves distinct, and misses further points near the edges by about 1 meV.", "Each mass is that of one parabolic band with as many electrons and the same conductivity or Seebeck coefficient.", "While one sign of carrier conducts, the coefficient depends on how the relaxation time changes with energy, and not on its length. The second set of values has scattering in proportion to the density of states, which in doped crystals missed measurements by more, nearly always falling short, and sometimes had the wrong sign.", "Doping only moves the Fermi level in the static crystal's bands, which is crude at 10²¹ per cm³. Phonon drag and polarons are left out, and whether the crystal can be so doped or so heated isn't calculated.", "The remaining notes are on the crystal's structure and ground state.", "The gap of a halide in r²SCAN is typically 25 to 35% too narrow, by our tests."], "caution": "Some of these results are doubtful; see the notes after them.", "structure": {"cell": {"a": 8.383}, "sites": [["Y", "4a", 0, 0, 0], ["Sc", "4b", 0.5, 0.5, 0.5], ["F", "24e", 0.2594, 0, 0]], "relaxed_in": "r²SCAN", "starting_structure": "a calculated one from the Alexandria database"}, "values": {"net_doping_per_cm3": [1e+18, 1e+19, 1e+20, 1e+21], "seebeck_coefficient_microvolt_per_K": {"300 K": [-765, -567, -370, -178], "600 K": [-826, -628, -430, -231], "900 K": [-851, -653, -454, -255]}, "seebeck_coefficient_with_scattering_by_density_of_states_microvolt_per_K": {"300 K": [-708, -510, -316, -148], "600 K": [-794, -596, -398, -204], "900 K": [-826, -628, -430, -232]}, "conductivity_over_relaxation_time_1e18_per_ohm_m_s": {"300 K": [0.011, 0.11, 1.1, 11], "600 K": [0.0096, 0.096, 0.96, 9.3], "900 K": [0.0076, 0.076, 0.76, 7.3]}, "fermi_level_above_the_conduction_band_bottom_eV": {"300 K": [-0.16, -0.1, -0.04, 0.03], "600 K": [-0.38, -0.26, -0.14, -0.01], "900 K": [-0.62, -0.44, -0.26, -0.08]}, "conductivity_mass_in_electron_masses": {"300 K": [2.5, 2.5, 2.5, 2.6], "600 K": [2.9, 2.9, 2.9, 3.0], "900 K": [3.7, 3.7, 3.7, 3.8]}, "seebeck_mass_in_electron_masses": {"300 K": [8.2, 8.2, 8.2, 7.9], "600 K": [6.6, 6.6, 6.5, 6.3], "900 K": [5.3, 5.3, 5.3, 5.1]}, "highest_power_factor_over_relaxation_time_1e10_W_per_m_K2_s": {"300 K": 34, "600 K": 50, "900 K": 48}, "doping_at_that_power_factor_per_cm3": {"300 K": 1e+21, "600 K": 1e+21, "900 K": 1e+21}, "seebeck_coefficient_at_that_power_factor_microvolt_per_K": {"300 K": -178, "600 K": -231, "900 K": -255}, "gap_of_these_bands_eV": 7.56}, "ground_state": {"method": "r²SCAN", "program": "dft", "energy_above_hull_meV_per_atom": 53, "magnetic_order": "none"}, "notes_on_the_results": {"notes": ["The bands have a gap of 7.56 eV, against a gap of 7.58 eV without spin–orbit coupling.", "Within 0.3 eV of their bottom, the conduction bands have minima at Γ (one valley, shared by 2 bands) and at Γ (one valley, 0.03 eV higher).", "The highest power factor is sought among the dopings of 10¹⁷ to 10²¹ per cm³ that give the coefficient the carriers' own sign, and leave the Fermi level within 0.5 eV of the gap. At 300, 600 and 900 K it is still rising at one of those limits."]}, "run_times": {"this_property": ["r²SCAN+SOC single point with band energies (8 atoms, 4×4×4 k-mesh, bands at 20 k-points): 12 s on 4 vCPUs (Intel Xeon).", "r²SCAN+SOC single point with band energies (8 atoms, 4×4×4 k-mesh, bands at 51 k-points): 7 s on 16 vCPUs (Intel Xeon).", "BoltzTraP2, band interpolation and Boltzmann transport (8 atoms, 18 bands, 51 irreducible k-points): 10 s on 4 vCPUs (AMD EPYC).", "BoltzTraP2, band interpolation and search for valleys (8 atoms, 18 bands, 51 irreducible k-points): 3 s on 4 vCPUs (AMD EPYC).", "Together these used 3.5 vCPU-minutes."]}}